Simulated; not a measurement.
{"material": "amorphous Al₅₆Si₄₄ oxynitride with 29% N", "nominal_atomic_percent": {"Al": 22.38, "N": 17.41, "O": 42.62, "Si": 17.58}, "how_its_cells_were_made": "The learned potential PET-MAD-S 1.6 cooled 6 melts of about 100 atoms (starting temperature 3600 to 4000 K) at 79 to 89 K/ps, with its pressure corrected to DFT's, to 45% of their starting temperature, and then to 300 K in a few ps. VASP, in r²SCAN+rVV10 without spin, then relaxed each glass's atoms and volume at 0 K. Springs kept the hot anions from pairing. So fast a quench leaves more disorder than a real glass has, and the composition may really crystallise or unmix.", "cell": "Number 5 of 6. One cell's values scatter about the glass's.", "atoms_in_the_cell": {"Al": 22, "N": 18, "O": 42, "Si": 18}, "structure": {"method": "A learned potential's quench, last relaxed in r²SCAN+rVV10 by our DFT code.", "cubic_cell_side_angstrom": 10.501, "positions_angstrom": {"Al": [[1.06, 7.41, 10.21], [1.96, 8.24, 5.15], [4.3, 9.12, 4.02], [6.59, 2.05, 5.33], [9.71, 3.25, 5.55], [5.41, 2.27, 7.85], [9.45, 8.56, 3.32], [8.58, 1.24, 7.13], [0.18, 10.09, 9.2], [0.91, 2.23, 2.85], [3.24, 4.48, 3.69], [4.35, 4.77, 6.04], [3.49, 4.75, 9.3], [6.08, 5.91, 4.48], [1.81, 4.82, 6.73], [7.49, 9.28, 8.37], [2.35, 7.19, 8.0], [2.98, 1.39, 9.46], [7.69, 6.76, 7.16], [4.97, 8.03, 6.61], [1.53, 4.3, 1.45], [10.25, 8.72, 7.19]], "N": [[7.66, 1.38, 0.93], [3.29, 1.19, 0.69], [9.17, 10.09, 7.94], [3.61, 9.21, 5.83], [7.45, 5.62, 5.63], [10.39, 1.7, 6.4], [2.27, 1.13, 6.44], [1.06, 8.53, 8.61], [0.53, 2.73, 1.14], [7.32, 5.21, 8.17], [5.64, 3.49, 6.51], [8.08, 2.91, 6.23], [7.32, 6.3, 0.39], [2.59, 3.1, 2.72], [6.75, 8.47, 6.76], [1.48, 6.78, 6.27], [1.16, 1.27, 9.05], [10.11, 0.21, 0.27]], "O": [[5.99, 9.27, 4.32], [5.2, 2.78, 1.65], [5.05, 5.33, 9.72], [3.57, 10.45, 8.44], [4.87, 6.53, 5.76], [9.28, 2.43, 9.44], [3.37, 5.32, 7.55], [4.07, 7.95, 8.23], [5.96, 9.7, 9.07], [5.04, 0.98, 6.6], [8.0, 7.66, 8.78], [8.66, 8.8, 4.86], [7.03, 1.73, 8.55], [0.13, 5.27, 1.83], [9.91, 7.2, 10.45], [2.1, 6.15, 9.45], [7.48, 0.46, 5.84], [0.87, 0.88, 3.94], [10.18, 3.45, 3.81], [0.79, 8.06, 3.6], [1.56, 3.53, 7.88], [8.13, 4.87, 2.69], [6.59, 1.85, 3.61], [6.2, 6.67, 2.94], [7.0, 3.68, 10.33], [2.98, 3.94, 0.36], [2.7, 4.3, 5.34], [9.46, 7.18, 6.74], [0.73, 9.5, 5.82], [3.16, 7.72, 3.81], [9.99, 6.02, 4.27], [4.01, 2.67, 8.81], [2.41, 5.69, 2.64], [4.88, 4.63, 4.21], [8.99, 10.07, 2.59], [10.48, 4.67, 6.33], [3.97, 9.17, 0.23], [8.67, 7.39, 2.31], [3.43, 10.0, 2.82], [5.59, 0.17, 1.75], [8.0, 9.12, 0.25], [1.85, 7.83, 1.2]], "Si": [[0.92, 0.62, 5.49], [7.24, 9.37, 5.35], [4.04, 10.36, 1.39], [3.6, 2.71, 1.39], [7.16, 4.34, 6.7], [8.66, 10.41, 1.07], [9.7, 4.92, 3.07], [6.31, 1.61, 2.05], [2.0, 7.3, 2.67], [0.04, 1.81, 10.39], [7.73, 2.31, 9.98], [8.37, 7.54, 10.38], [3.64, 0.19, 6.71], [7.5, 6.3, 2.09], [1.21, 2.03, 7.51], [6.65, 5.17, 9.74], [4.47, 9.23, 9.22], [10.37, 6.22, 5.81]]}}, "density": {"method": "The volume that VASP's r²SCAN+rVV10 gave after the learned potential's quench.", "known_error": "It was 4% from the measured density (root mean square) in 45 oxide glasses and dense films.", "g_per_cm3": 2.9}, "thermal_conductivity": {"method": "Calculated by the harmonic theory of Allen and Feldman, in r²SCAN+rVV10 without spin, by our plane-wave PAW DFT code. That relaxed the cell's atoms again at its volume, to 0.003 eV/Å, and found its force constants by perturbation theory, at 500 eV and Γ. They were interpolated to 4×4×4 wavevectors, with the long-ranged forces of the Born charges. A mode's diffusivity sums its couplings to the others by the heat flux, and we gave that sum's delta function a Gaussian's standard deviation of 1.6 meV, which is four spacings of the lower half of the modes. The modes have Bose–Einstein statistics, and the structure is frozen at every temperature. Anharmonicity, the long free paths of sound waves, any electrons' heat and a film's interfaces are left out.", "known_error": "It usually reads low, and it failed its check on films. For about 55 bulk oxide glasses at room temperature, it gave a median 0.8 of the measured value, and 0.65 to 1.1 for eight in ten. About a quarter of those were measured as diffusivities, which we multiplied by our own heat capacities. For 19 oxide and nitride films the median was 0.8 too, but that range was 0.5 to 1.6, and it predicted the changes between one laboratory's films no better than assuming none. In–Zn and In–Ga–Zn oxides read 0.45 to 0.75, and no oxide of Hf or Zr could be checked. Other temperatures are nearly unchecked, and the cold values can be much lower still, as Si₃N₄'s was at 100 K.", "at_300_k_w_per_m_k": 1.21, "along_x_y_and_z_at_300_k_w_per_m_k": [1.15, 1.13, 1.35], "by_temperature_w_per_m_k": {"100 K": 0.491, "150 K": 0.754, "200 K": 0.952, "250 K": 1.1, "300 K": 1.21, "400 K": 1.35, "500 K": 1.44, "600 K": 1.5}}, "dielectric_response": {"method": "Perturbation theory in r²SCAN+rVV10 by our DFT code, on a shifted 2×2×2 mesh, with the ions' part from the harmonic modes at Γ. One soft mode can dominate that part in a cell.", "known_error": "These weren't themselves checked against measurements. In 356 oxide cells both constants were a median 2% above those of a method in VASP, whose static constant erred by about 25% against measured oxides. That one was 1.6 to 1.8 times too high for five of nine films with much La or Zr, and only 0.4 to 0.6 of the four highest measured constants, those of Nb₂O₅, SrTa₂O₆, LaLuO₃ and a bismuth borate.", "electronic_dielectric_constant": 3.0, "static_dielectric_constant": 7.65, "mean_born_charges_e": {"Al": 2.75, "N": -2.18, "O": -1.86, "Si": 3.15}}, "run_times": ["r²SCAN+rVV10 relaxation, perturbation theory with a field and Allen–Feldman sums in our DFT code (100 atoms): 430 s on 16 vCPUs (AMD EPYC)."]}